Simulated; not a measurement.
{"formula": "CuAlO2", "space_group": "R-3m", "property": "the electronic and static permittivities, Born charges and optical vibrations at Γ", "method": {"name": "the dielectric response, starting from the crystal as relaxed in revPBE+D3", "program": "our DFT code", "run_in": "revPBE+D3", "as_run": ["Our DFT code calculated the response to a field and the vibrations at Γ by perturbation theory in revPBE+D3, for the relaxed crystal. The k-mesh may be coarse for the vibrations. It wasn't refined further, since a small error in their forces would change the static permittivity by under 4%."], "by_quantity": ["birefringence: revPBE+D3, of the electrons alone, at long wavelengths; in size", "refractive index: revPBE+D3, of the electrons alone, at long wavelengths"], "in_general": "Perturbation theory gives the electronic permittivity and, except in most magnets, the Born charges. Where it can't take the ground state's functional, another stands in. Harmonic vibrations give the ions' part. Against measurements, r²SCAN's electronic permittivity was typically 5% off (HSE06's 2%), at worst 31% high or 66% low, and the top frequency 3%. Across 120 crystals, r²SCAN's static permittivity was typically 4% off below 20, and 21% above. Our DFT code gives the electrons' response and force constants. A repeat uses VASP. Our own scripts take slopes where runs give only forces or Berry phases, impose symmetry and sum rules, find the modes, and apply Gonze and Lee's formulas."}, "notes": ["Our DFT code calculated the response to a field and the vibrations at Γ by perturbation theory in revPBE+D3, for the relaxed crystal. The k-mesh may be coarse for the vibrations. It wasn't refined further, since a small error in their forces would change the static permittivity by under 4%."], "values": {"electronic_permittivity": 5.65, "static_permittivity": 9.6, "refractive_index": 2.377, "birefringence": 0.344, "lowest_optical_vibration_at_Γ_in_cm⁻¹": 147, "highest_vibration_at_Γ_without_the_longitudinal_shift_in_cm⁻¹": 756, "highest_vibration_at_Γ_with_the_longitudinal_shift_in_cm⁻¹": 862}, "structure": {"cell": {"a": 2.84, "c": 17.058}, "sites": [["Cu", "3a", 0, 0, 0], ["Al", "3b", 0, 0, 0.5], ["O", "6c", 0, 0, 0.1097]], "relaxed_in": "revPBE+D3", "starting_structure": "a calculated one from the Materials Project"}, "notes_on_the_results": {"notes": ["Electronic permittivity ε∞, with the ions held: 6.18 in the plane of a and b and 4.59 along c, with a mean of 5.65. Well below the gap and above the vibrations, the mean gives a refractive index of 2.377, and the birefringence is 0.344, with the lower index for a field along c.", "Born charges in e, as means over directions: Cu +1.10 (principal values +0.87, +0.87 and +1.55), Al +3.03, O −2.06.", "Static permittivity, with the ions free and the cell held: 10.8 in the plane of a and b and 7.19 along c, with a mean of 9.59. Of the 3.93 that the ions add to the mean, 2.69 comes from the vibration at 507 cm⁻¹ (kinetic energy 50% O and 50% Al), 0.87 from that at 689 cm⁻¹ (62% O and 34% Al) and 0.38 from that at 147 cm⁻¹ (48% Cu, 28% Al and 24% O). The polar vibrations' mean frequency, weighted by what each adds and taken over inverse squares, is 363 cm⁻¹.", "Optical vibrations at Γ, without the longitudinal shift, in cm⁻¹: 147* (×2), 418 (×2), 459*, 507* (×2), 689*, 756. Those marked * are infrared-active. The lowest one's kinetic energy is 48% Cu, 28% Al and 24% O, and the highest one's 100% O. With the field that a long polar wave brings, the highest frequency in any direction is 862 cm⁻¹, and that vibration's kinetic energy is 63% O and 33% Al."]}, "run_times": {"this_calculation": ["Our DFT code, revPBE+D3 DFPT Γ-point phonons, permittivity and Born charges with their ground state (4 atoms, 432 k-points, 432-point k-mesh for the density and further k-points of its own for the field's response): 18 s on 4 vCPUs (AMD EPYC)."]}}